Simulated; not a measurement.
{"formula": "Ra4Au3", "space_group": "C2/m", "property": "relaxed structure and formation energy", "method": {"name": "r²SCAN", "program": "our DFT code", "known_error": "On alloys and other crystals with few anions or none in our tests, it missed measured formation enthalpies by 0.05 eV per atom and volumes by 1.5% on average."}, "notes": ["A learned potential took the relaxation's first steps, and DFT finished it. No distortion of lower symmetry was looked for, except any that an order of spins or orbitals brings, so the crystal may be unstable against one.", "The values with spin–orbit coupling rest on a further run, with no atom moved. All the others leave it out. In our tests on six compounds, our DFT code and VASP differed by 0.01 eV per atom on average in the coupling's effect on the formation energy.", "The hull is built from a list of measured and predicted phases of these elements, in the same method. Most of those were relaxed by a learned potential and then loosely by DFT, which in a few left the potential's cell as it was.", "In our tests the cohesive energies of 22 transition metals missed by 0.4 eV per atom on average, and a compound carries its elements' errors in proportion.", "The states at the Fermi level are averaged over about 0.1 eV.", "A label such as Ra1 counts that element's sites, in the structure's order.", "The formation energy is relative to bcc Ra and fcc Au.", "Nearly all the compounds of Ra from which the hull is built are copies of like elements' compounds, so a missing competing phase is likelier than usual.", "Radium has no stable isotope, so this crystal is radioactive."], "caution": "Some of these results are doubtful; see the notes after them.", "values": {"formation_energy_eV_per_atom": -0.622, "energy_above_hull_meV_per_atom": 8, "cohesive_energy_eV_per_atom": 2.93, "band_gap_eV": 0.0, "states_at_fermi_level_per_eV_per_atom": 0.57, "unenhanced_sommerfeld_coefficient_mJ_per_K2_per_mol_of_atoms": 1.35, "density_g_per_cm3": 7.74, "volume_Å3_per_atom": 45.81, "magnetic_order": "none", "formation_energy_with_spin_orbit_eV_per_atom": -0.609, "band_gap_with_spin_orbit_eV": 0.0, "states_at_fermi_level_with_spin_orbit_per_eV_per_atom": 0.61, "dimensions_of_bonding": 3, "is_polar": false, "nearest_neighbours_Å": {"Ra–Au": 3.36}, "neighbours": {"Ra1": "4 Au (3 at 3.36 and 1 at 3.42 Å)", "Ra2": "5 Au (1 at 3.39, 2 at 3.42 and 2 at 3.43 Å)", "Au1": "6 Ra (2 at 3.42 and 4 at 3.43 Å) [octahedron]", "Au2": "6 Ra (3 at 3.36, 1 at 3.39 and 2 at 3.42 Å) [octahedron, angles 87 to 95°]"}, "shortest_distances_of_other_pairs_Å": {"Au–Au": 3.98}, "lowest_mixture_of_other_formulas": [{"formula": "RaAu", "space_group": "Pnma", "share_of_atoms": 0.571, "formation_energy_eV_per_atom": -0.708, "structure_is_by_analogy": true}, {"formula": "Ra2Au", "space_group": "Fd-3m", "share_of_atoms": 0.429, "formation_energy_eV_per_atom": -0.525, "structure_is_by_analogy": true}], "energy_above_that_mixture_meV_per_atom": 8}, "structure": {"cell": {"a": 17.734, "b": 4.893, "c": 8.399, "beta": 118.36}, "sites": [["Ra", "4i", 0.1303, 0, 0.8036], ["Ra", "4i", 0.3716, 0, 0.7127], ["Au", "2a", 0, 0, 0], ["Au", "4i", 0.255, 0, 0.2549]], "relaxed_in": "r²SCAN", "before_relaxation": {"source": "a guess, made by putting other elements into another crystal's structure, with its cell estimated from like compounds, by learned potentials and a fit to DFT's volumes", "space_group": "C2/m", "cell": {"a": 16.662, "b": 4.85, "c": 8.671, "beta": 120.17}, "sites": [["Ra", "4i", 0.141, 0, 0.7901], ["Ra", "4i", 0.3862, 0, 0.6843], ["Au", "2a", 0, 0, 0], ["Au", "4i", 0.2076, 0, 0.2092]]}}, "notes_on_the_results": {"notes": ["The crystal's relaxation moved far from the starting structure.", "No lower state came from starting with parallel spins."]}, "run_times": {"relaxation_and_ground_state": ["The learned potential PET-MAD, first guess at the structure, which DFT may not use (7 atoms): 14 s on 4 vCPUs (AMD EPYC).", "Our DFT code, r²SCAN single point, 4 runs (7 atoms): from 32 s (120 k-points, light settings) to 2.6 min (36 k-points, spin-polarised) on 4 vCPUs (Intel Xeon), summing to 6.4 min.", "Our DFT code, r²SCAN relaxation, 3 runs (7 atoms): from 27 s (135 k-points, 2 steps) to 3.4 min (135 k-points, 14 steps) on 16 vCPUs (Intel Xeon), summing to 5.3 min.", "Our DFT code, r²SCAN single point with band energies (7 atoms, 135 k-points, bands at 204 k-points): 32 s on 16 vCPUs (Intel Xeon).", "Our DFT code, r²SCAN single point with density of states (7 atoms, 72 k-points, 576-point k-mesh for the density of states): 21 s on 16 vCPUs (Intel Xeon).", "Our DFT code, r²SCAN+SOC single point with density of states (7 atoms, 72 k-points, 576-point k-mesh for the density of states): 4.1 min on 16 vCPUs (Intel Xeon).", "Together these used 3.2 vCPU-hours."]}}